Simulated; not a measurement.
{"formula": "MgNi2As2", "space_group": "C2/m", "property": "orbital make-up of the electronic states", "method": {"name": "r²SCAN, with Löwdin's projections of the states", "program": "our DFT code", "known_error": "In our tests on 61 crystals, our DFT code and VASP agreed within 0.05 eV on a centre and 1 point on a share nine times in ten, but another choice of orbitals often changes a share by 10 to 60% of itself, and typically moves a centre by 0.1 eV, or by 0.3 for an early metal's d and 0.7 for a metal's p."}, "notes": ["Our DFT code projects the states on free atoms' orbitals, made orthogonal by Löwdin's method, and our own script averages over energy, so counts and shares are approximate.", "A shell's centre is the mean energy of the middle 80% of its filled states, over all its element's atoms, and its marks are the means around their 10% and 90% points. Its count includes its share of the bonds, so a formally empty shell has one too.", "Energies are from the Fermi level, and states are counted down to −12 eV, or −17 for As 4s and As 4p. A shell may have gaps between its marks, so its centre is a mean and needn't be a level. Weight in a distant band can pull a mark far out, and the centre too.", "Densities of states are of both spins, and are converged to about 5%, except beside narrow peaks and in dips. Those at the Fermi level are averaged over about 0.1 eV, so beside a steep edge they take in its tail.", "The rest of the states lies in shells that aren't named, such as most elements' outer s, or in no orbital, as between the atoms. Most metals' empty p shells aren't projected on, so their neighbours' counts and shares take in part of that weight."], "values": {"filled_shells": {"Ni 3d": {"electrons_per_atom": 8.9, "centre_eV": -2.33, "lower_mark_eV": -4.2, "upper_mark_eV": -1.1}, "As 4s": {"electrons_per_atom": 1.7, "centre_eV": -12.12, "lower_mark_eV": -14.0, "upper_mark_eV": -5.9}, "As 4p": {"electrons_per_atom": 3.9, "centre_eV": -4.73, "lower_mark_eV": -7.5, "upper_mark_eV": -1.4}}, "states_at_the_fermi_level_per_eV_per_atom": 0.42, "mean_states_per_eV_per_atom_in_ranges_from_the_fermi_level": {"−1.5 to 0 eV": 0.66, "−0.3 to 0 eV": 0.46, "0 to 0.3 eV": 0.39, "0 to 1.5 eV": 0.33}, "shares_at_the_fermi_level_percent": {"Ni 3d": 53, "As 4p": 32, "As 4s": 3, "the rest": 11}, "states_at_the_fermi_level_per_eV_per_atom_of_its_element": {"Ni 3d": 0.56, "As 4s": 0.037, "As 4p": 0.34}}, "structure": {"cell": {"a": 5.245, "b": 6.249, "c": 5.158, "beta": 114.62}, "sites": [["Mg", "2a", 0, 0, 0], ["Ni", "4h", 0, 0.2056, 0.5], ["As", "4i", 0.3994, 0, 0.7313]], "relaxed_in": "r²SCAN", "starting_structure": "a calculated one from the Alexandria database"}, "ground_state": {"method": "r²SCAN", "program": "our DFT code", "energy_above_hull_meV_per_atom": 121, "magnetic_order": "none"}, "notes_on_the_results": {"notes": ["Within 1.5 eV of the Fermi level the density of states, per eV and atom and averaged over about 0.1 eV, is highest (1.38) at the lower end of that range. Within 1.5 eV of the Fermi level it is lowest (0.25) at +1.45 eV."]}, "run_times": {"this_property": ["Our DFT code, r²SCAN single point with density of states (5 atoms, 648 k-points, 4,046-point k-mesh for the density of states): 24 s on 16 vCPUs (Intel Xeon)."]}}